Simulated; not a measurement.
{"reaction": "Rh(thd)(C2H4)2 → Rh(C2H4)2 + thd", "what": "Loss of thd from bis(ethylene)(2,2,6,6-tetramethyl-3,5-heptanedionato)rhodium as a radical, in the gas", "ligands": {"thd": "2,2,6,6-tetramethyl-3,5-heptanedionato", "C2H4": "ethylene"}, "about": "Each species is calculated as one uncharged molecule in vacuum, in its lowest form found, whatever its form in a real solid, liquid or vapour. Molecules are chosen to fill series, and some have never been made.", "series": ["Loss of X from Rh(C2H4)2X as a radical, in the gas"], "method": {"program": "The DFT code, in Gaussian basis sets, with all electrons and scalar relativity (X2C).", "structures": "Shapes, conformers and spins were searched with the learned potential OrbMol-v2. The lowest few of each spin were then relaxed in PBE0-D3(BJ), which also gave the harmonic vibrations. That used x2c-TZVPPall on C and H, and the energies' basis on other atoms.", "energies": "Single points on those structures, each with a search for lower electronic states, in x2c-TZVPPall (quadruple zeta from K on) with added diffuse functions, and with no counterpoise correction. Open shells are unrestricted, and so is a singlet where that lowers it. Each species has the spin that is lowest in ωB97M-V, which is the main method. ωB97M(2) is a double hybrid. Its second-order term can fail badly for a partly filled d shell, above all in the first row.", "thermal_terms": "An ideal gas at 1 bar, of rigid rotors with PBE0-D3(BJ)'s unscaled harmonic vibrations. The entropy of modes under about 100 cm⁻¹ is damped by Grimme's formula. Only one conformer counts, so entropies and free energies of floppy molecules are rough. All the methods share these terms, and the spin–orbit shift.", "charges_and_bond_orders": "Intrinsic charges and spin populations come from the DFT code's own form of intrinsic atomic orbitals, and bond orders are Wiberg–Mayer indices in similar orbitals.", "spin_orbit_coupling": "Its shift is that of self-consistent two-component PBE0, in a triple-zeta basis with spin–orbit core potentials on heavy atoms. A light degenerate radical has its first-order lowering instead, and a free F, Cl or Br atom has its hydride's shift plus that lowering (an atom's from the DFT code's built-in PBE atom)."}, "check_against_measurements": "This reaction counts as unchecked, as the check had too few cases like it. On 30 measured transition metals' bond enthalpies (nearly all to F, Cl or methyl, and none of them to Zr or Hf), ωB97M-V is off by a mean of 18 kJ/mol (4.8%), and passes the marks that were set beforehand.", "check_of_the_search": "Of 139 random reactions that were searched again, with 2.5 times the effort and other random starts, 0 of 263 species and 2 of 32 saddles came out over 4 kJ/mol lower. The largest fall in a barrier was 41 kJ/mol (13%). The reaction enthalpies moved by a mean of 0.1 kJ/mol (0.04%). That leaves out 1 whose repeat hadn't ended.", "products_less_reactants": {"enthalpy_at_298_K_kJ_per_mol": {"ωB97M-V": 362.9, "PBE0-D3(BJ)": 361.7, "r²SCAN-D4": 384.1, "ωB97M(2)": 403.8}, "agreement": "The 4 values agree on its sign. They span 42 kJ/mol, or 12% of ωB97M-V's.", "its_parts_kJ_per_mol": {"ωB97M-V electronic energy": 381.9, "spin–orbit shift": -2.1, "PBE0-D3(BJ) zero-point energy": -21.3, "heating to 298 K": 4.4}, "PBE0-D3(BJ)_entropy_at_298_K_J_per_mol_K": 240, "ωB97M-V_Gibbs_energy_at_1_bar_kJ_per_mol": {"298 K": 291, "500 K": 242, "700 K": 192}, "D3(BJ)_dispersion's_part_of_PBE0's_value_kJ_per_mol": 25.1}, "the_broken_bond_in_PBE0-D3(BJ)": {"ligand": "thd", "binds": "by 2 of its 2 possible donor atoms", "distances_Å": {"Rh–O": [2.028, 2.029]}, "sum_of_those_bonds'_orders": 0.69, "ligand's_intrinsic_charge_e": -0.5, "ligand's_Bader_charge_e": -0.6, "electronic_energy_to_part_the_unrelaxed_fragments_kJ_per_mol": 485, "their_relaxation_afterwards_kJ_per_mol": {"the rest": -55, "the ligand": -48}}, "ceilings_on_the_rate": {"method": "A rough ceiling, as no path was searched: the equilibrium constant, times the rate at which the two products would rejoin if every collision of hard spheres 5 Å across did so, and at most kT/h. A barrier to rejoining, a change of spin or the need to line up makes the real rate lower, perhaps by powers of ten. It's the forward rate alone, in the high-pressure limit, so a small molecule at a reactor's pressure can be far slower, and a surface far faster. The rates aren't checked against measurements, and an error of 10 kJ/mol changes one 8-fold at 300 °C. The methods share their entropies, whose error can be tenfold too, and isn't in the spread.", "200 °C": {"log10_of_the_rate_per_s": {"ωB97M-V": -17.8, "PBE0-D3(BJ)": -17.7, "r²SCAN-D4": -20.1, "ωB97M(2)": -22.3}, "spread_across_methods_in_powers_of_ten": 4.7, "in_ωB97M-V": {"set_by": "the products' parting", "ΔH_kJ_per_mol": 363, "log10_of_the_prefactor_of_exp(−ΔH/RT)_per_s": 22.3}}, "300 °C": {"log10_of_the_rate_per_s": {"ωB97M-V": -10.8, "PBE0-D3(BJ)": -10.7, "r²SCAN-D4": -12.7, "ωB97M(2)": -14.5}, "spread_across_methods_in_powers_of_ten": 3.8, "in_ωB97M-V": {"set_by": "the products' parting", "ΔH_kJ_per_mol": 362, "log10_of_the_prefactor_of_exp(−ΔH/RT)_per_s": 22.2}}, "400 °C": {"log10_of_the_rate_per_s": {"ωB97M-V": -5.9, "PBE0-D3(BJ)": -5.8, "r²SCAN-D4": -7.6, "ωB97M(2)": -9.1}, "spread_across_methods_in_powers_of_ten": 3.3, "in_ωB97M-V": {"set_by": "the products' parting", "ΔH_kJ_per_mol": 362, "log10_of_the_prefactor_of_exp(−ΔH/RT)_per_s": 22.2}}}, "species": [{"species": "Rh(thd)(C2H4)2", "name": "bis(ethylene)(2,2,6,6-tetramethyl-3,5-heptanedionato)rhodium", "formula": "C15H27O2Rh", "spin": "singlet", "spins_tried": ["singlet", "triplet"], "starts_relaxed": {"by the learned potential": 62, "by DFT, until clearly higher": 4}, "in_PBE0-D3(BJ)": {"bonds_to_the_centre": [{"ligand": "thd", "count": 1, "binds": "by 2 of its 2 possible donor atoms", "distances_Å": {"Rh–O": [2.028, 2.029]}, "sum_of_those_bonds'_orders": 0.69, "ligand's_intrinsic_charge_e": -0.5}, {"ligand": "C2H4", "count": 2, "binds": "by 2 of its 2 possible donor atoms", "distances_Å": {"Rh–C": [2.101, 2.101]}, "sum_of_those_bonds'_orders": 1.09, "ligand's_intrinsic_charge_e": -0.1}], "angles_degrees": {"C2H4–Rh–C2H4": [97], "C2H4–Rh–O": [86, 177], "O–Rh–O": [90]}, "centre's_charge_e": {"intrinsic": 0.7, "Bader": 0.72}, "dipole_moment_D": 1.44, "highest_filled_level_eV": -5.95, "orbital_gap_eV": 4.82, "zero_point_energy_kJ_per_mol": 1030.7, "entropy_at_298_K_J_per_mol_K": 622, "strongest_harmonic_infrared_bands_[cm⁻¹,km/mol]": [[1463, 170], [1569, 480], [1628, 493], [3047, 151], [3122, 157]], "atoms_Å": "Rh 0.000 0.000 0.000; C 3.286 3.382 0.291; C 1.845 3.891 0.379; C 1.739 5.221 -0.354; C 1.465 4.095 1.849; C 0.935 2.798 -0.184; O 1.030 1.694 0.430; C 0.101 3.056 -1.275; C -0.772 2.148 -1.880; C -1.633 2.567 -3.073; C -1.433 4.014 -3.501; C -3.098 2.356 -2.681; C -1.279 1.643 -4.242; O -0.942 0.942 -1.530; H 3.395 2.438 0.824; H 3.965 4.114 0.734; H 3.584 3.227 -0.748; H 2.418 5.941 0.110; H 0.731 5.637 -0.299; H 2.022 5.131 -1.404; H 0.439 4.458 1.941; H 1.550 3.160 2.402; H 2.129 4.833 2.304; H 0.133 4.047 -1.688; H -2.080 4.228 -4.353; H -0.404 4.209 -3.811; H -1.694 4.714 -2.705; H -3.273 1.322 -2.387; H -3.377 3.003 -1.847; H -3.745 2.594 -3.527; H -0.237 1.773 -4.543; H -1.431 0.600 -3.969; H -1.912 1.876 -5.102; C -0.553 -1.797 -0.937; C -1.564 -1.401 -0.068; H -0.626 -1.576 -1.997; H 0.104 -2.621 -0.683; H -2.430 -0.869 -0.447; H -1.712 -1.910 0.876; C 0.471 -0.627 1.949; C 1.483 -1.022 1.081; H 0.581 0.277 2.539; H -0.236 -1.349 2.340; H 2.387 -0.429 0.990; H 1.581 -2.059 0.780"}}, {"species": "Rh(C2H4)2", "name": "bis(ethylene)rhodium", "formula": "C4H8Rh", "spin": "doublet", "⟨S²⟩_in_ωB97M-V": 0.753, "starts_relaxed": {"by the learned potential": 32, "by DFT, until clearly higher": 3}, "in_PBE0-D3(BJ)": {"bonds_to_the_centre": [{"ligand": "C2H4", "count": 2, "binds": "by 2 of its 2 possible donor atoms", "distances_Å": {"Rh–C": [2.12, 2.123]}, "sum_of_those_bonds'_orders": 1.06, "ligand's_intrinsic_charge_e": -0.19}], "angles_degrees": {"C2H4–Rh–C2H4": [179]}, "centre's_charge_e": {"intrinsic": 0.38, "Bader": 0.32}, "centre's_intrinsic_spin_population": 0.98, "dipole_moment_D": 0.01, "highest_filled_level_eV": -5.44, "orbital_gap_eV": 3.18, "zero_point_energy_kJ_per_mol": 278.6, "entropy_at_298_K_J_per_mol_K": 340, "strongest_harmonic_infrared_bands_[cm⁻¹,km/mol]": [[394, 59], [947, 22], [1260, 86], [1540, 18], [3116, 16]], "atoms_Å": "Rh 0.000 0.000 0.000; C -0.716 1.284 1.532; C 0.011 0.250 2.105; H -1.801 1.257 1.521; H -0.268 2.264 1.394; H -0.496 -0.601 2.551; H 1.037 0.406 2.424; C -0.213 -1.165 -1.759; C 0.945 -0.405 -1.855; H -0.166 -2.213 -1.478; H -1.121 -0.856 -2.270; H 0.959 0.508 -2.441; H 1.915 -0.848 -1.650"}}, {"species": "thd", "name": "the neutral radical of the 2,2,6,6-tetramethyl-3,5-heptanedionato ligand", "formula": "C11H19O2", "smiles": "CC(C)(C)C(=O)C=C([O])C(C)(C)C", "spin": "doublet", "⟨S²⟩_in_ωB97M-V": 0.768}], "run_times": ["search over shapes, conformers and spins, with the learned potential OrbMol-v2, 3 runs (13 to 45 atoms): 47 to 628 s each on 4 vCPUs (AMD EPYC, Intel Xeon).", "PBE0-D3(BJ) relaxations and vibrations, in the DFT code, 2 runs (32 to 45 atoms): 229 to 1,394 s each on 16 vCPUs (AMD EPYC).", "single points in four functionals, with PBE0's charges and bond orders, in the DFT code, 2 runs (32 to 45 atoms): 104 to 607 s each on 16 vCPUs (AMD EPYC).", "PBE0-D3(BJ) relaxations and vibrations, in the DFT code (13 atoms): 431 s on 4 vCPUs (AMD EPYC).", "single points in four functionals, with PBE0's charges and bond orders, in the DFT code (13 atoms): 323 s on 4 vCPUs (AMD EPYC).", "PBE0 single points without and with spin–orbit coupling, in the DFT code (45 atoms): 50 s on 16 vCPUs (AMD EPYC).", "PBE0 single points without and with spin–orbit coupling, in the DFT code (13 atoms): 83 s on 4 vCPUs (AMD EPYC).", "PBE0 single points without and with spin–orbit coupling, in the DFT code (32 atoms): 446 s on 8 vCPUs (AMD EPYC).", "PBE0-D3(BJ) single points of the two unrelaxed fragments, in the DFT code (32 atoms): 26 s on 16 vCPUs (AMD EPYC)."]}